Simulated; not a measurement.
{"reaction": "InF3(OMe2) → InF3 + Me2O", "what": "Loss of OMe2 from (dimethyl ether)trifluoroindium as a neutral molecule, in the gas", "ligands": {"OMe2": "dimethyl ether"}, "about": "Each species is calculated as one uncharged molecule in vacuum, in its lowest form found, whatever its form in a real solid, liquid or vapour. Molecules are chosen to fill series, and some have never been made.", "series": ["Loss of OMe2 from MF3(OMe2) as a neutral molecule, in the gas", "Loss of L from InF3L as a neutral molecule, in the gas", "Loss of OMe2 from In(OMe2)Z3 as a neutral molecule, in the gas"], "method": {"program": "The DFT code, in Gaussian basis sets, with all electrons and scalar relativity (X2C).", "structures": "Shapes, conformers and spins were searched with the learned potential OrbMol-v2. The lowest few of each spin were then relaxed in PBE0-D3(BJ), which also gave the harmonic vibrations. That used x2c-TZVPPall on C and H, and the energies' basis on other atoms.", "energies": "Single points on those structures, each with a search for lower electronic states, in x2c-TZVPPall (quadruple zeta from K on) with added diffuse functions, and with no counterpoise correction. Open shells are unrestricted, and so is a singlet where that lowers it. Each species has the spin that is lowest in ωB97M-V, which is the main method. ωB97M(2) is a double hybrid.", "CCSD(T)": "On restricted Hartree–Fock orbitals, in x2c-TZVPPall, plus MP2's change on going to x2c-QZVPPall with added diffuse functions. Hf to Hg instead have cc-pwCVTZ-PP and cc-pwCVQZ-PP, with core potentials. The valence is correlated, with any shells just under it, and the rest is frozen. It isn't extrapolated to a complete basis.", "thermal_terms": "An ideal gas at 1 bar, of rigid rotors with PBE0-D3(BJ)'s unscaled harmonic vibrations. The entropy of modes under about 100 cm⁻¹ is damped by Grimme's formula. Only one conformer counts, so entropies and free energies of floppy molecules are rough. All the methods share these terms, and the spin–orbit shift.", "charges_and_bond_orders": "Intrinsic charges and spin populations come from the DFT code's own form of intrinsic atomic orbitals, and bond orders are Wiberg–Mayer indices in similar orbitals.", "spin_orbit_coupling": "Its shift is that of self-consistent two-component PBE0, in a triple-zeta basis with spin–orbit core potentials on heavy atoms. A light degenerate radical has its first-order lowering instead, and a free F, Cl or Br atom has its hydride's shift plus that lowering (an atom's from the DFT code's built-in PBE atom)."}, "check_against_measurements": "On 25 measured binding enthalpies of neutral ligands (mostly CO on transition metals, and amines and ethers on group 13), ωB97M-V is off by a mean of 13 kJ/mol (12%), and misses the marks that were set beforehand. Its changes between like molecules are 52% off, and 23 of the 27 clear ones have the right sign. The other methods' mean errors are PBE0-D3(BJ) 14% (a miss), r²SCAN-D4 17% (a miss), ωB97M(2) 27% (a miss), CCSD(T) 9.9% on 18. CCSD(T)'s leaves out 2 cases with a free Cu atom or opposed spins, withheld by a rule made after this check showed that such values can be far off.", "check_of_the_search": "Of 139 random reactions that were searched again, with 2.5 times the effort and other random starts, 0 of 263 species and 2 of 32 saddles came out over 4 kJ/mol lower. The largest fall in a barrier was 41 kJ/mol (13%). The reaction enthalpies moved by a mean of 0.1 kJ/mol (0.04%). That leaves out 1 whose repeat hadn't ended.", "products_less_reactants": {"enthalpy_at_298_K_kJ_per_mol": {"ωB97M-V": 113.7, "PBE0-D3(BJ)": 106.4, "r²SCAN-D4": 112.2, "ωB97M(2)": 115.7, "CCSD(T)": 117.8}, "agreement": "The 5 values agree on its sign. They span 11 kJ/mol, or 10% of ωB97M-V's.", "its_parts_kJ_per_mol": {"ωB97M-V electronic energy": 121.0, "spin–orbit shift": 0.0, "PBE0-D3(BJ) zero-point energy": -5.8, "heating to 298 K": -1.4}, "PBE0-D3(BJ)_entropy_at_298_K_J_per_mol_K": 136, "ωB97M-V_Gibbs_energy_at_1_bar_kJ_per_mol": {"298 K": 73, "500 K": 44, "700 K": 14}, "D3(BJ)_dispersion's_part_of_PBE0's_value_kJ_per_mol": 9.9}, "the_broken_bond_in_PBE0-D3(BJ)": {"ligand": "OMe2", "distances_Å": {"In–O": 2.218}, "bond_order": 0.31, "relaxed_force_constant_N_per_m": 100, "ligand's_intrinsic_charge_e": 0.2, "ligand's_Bader_charge_e": 0.1, "electronic_energy_to_part_the_unrelaxed_fragments_kJ_per_mol": 127, "their_relaxation_afterwards_kJ_per_mol": {"the rest": -9, "the ligand": -4}}, "ceilings_on_the_rate": {"method": "A rough ceiling, as no path was searched: the equilibrium constant, times the rate at which the two products would rejoin if every collision of hard spheres 5 Å across did so, and at most kT/h. A barrier to rejoining, a change of spin or the need to line up makes the real rate lower, perhaps by powers of ten. It's the forward rate alone, in the high-pressure limit, so a small molecule at a reactor's pressure can be far slower, and a surface far faster. The rates aren't checked against measurements, and an error of 10 kJ/mol changes one 8-fold at 300 °C. The methods share their entropies, whose error can be tenfold too, and isn't in the spread.", "200 °C": {"log10_of_the_rate_per_s": {"ωB97M-V": 4.6, "PBE0-D3(BJ)": 5.4, "r²SCAN-D4": 4.7, "ωB97M(2)": 4.3, "CCSD(T)": 4.1}, "spread_across_methods_in_powers_of_ten": 1.3, "in_ωB97M-V": {"set_by": "the products' parting", "ΔH_kJ_per_mol": 111, "log10_of_the_prefactor_of_exp(−ΔH/RT)_per_s": 16.8}}, "300 °C": {"log10_of_the_rate_per_s": {"ωB97M-V": 6.8, "PBE0-D3(BJ)": 7.4, "r²SCAN-D4": 6.9, "ωB97M(2)": 6.6, "CCSD(T)": 6.4}, "spread_across_methods_in_powers_of_ten": 1.0, "in_ωB97M-V": {"set_by": "the products' parting", "ΔH_kJ_per_mol": 109, "log10_of_the_prefactor_of_exp(−ΔH/RT)_per_s": 16.7}}, "400 °C": {"log10_of_the_rate_per_s": {"ωB97M-V": 8.3, "PBE0-D3(BJ)": 8.9, "r²SCAN-D4": 8.4, "ωB97M(2)": 8.2, "CCSD(T)": 8.0}, "spread_across_methods_in_powers_of_ten": 0.9, "in_ωB97M-V": {"set_by": "the products' parting", "ΔH_kJ_per_mol": 108, "log10_of_the_prefactor_of_exp(−ΔH/RT)_per_s": 16.7}}}, "species": [{"species": "InF3(OMe2)", "name": "(dimethyl ether)trifluoroindium", "formula": "C2H6F3InO", "spin": "singlet", "starts_relaxed": {"by the learned potential": 32, "by DFT, until clearly higher": 2}, "in_PBE0-D3(BJ)": {"bonds_to_the_centre": [{"ligand": "F", "count": 3, "distances_Å": {"In–F": 1.941}, "bond_order": 0.62, "relaxed_force_constant_N_per_m": 331, "ligand's_intrinsic_charge_e": -0.61}, {"ligand": "OMe2", "count": 1, "distances_Å": {"In–O": 2.218}, "bond_order": 0.31, "relaxed_force_constant_N_per_m": 100, "ligand's_intrinsic_charge_e": 0.2}], "angles_degrees": {"F–In–F": [117, 123], "F–In–O": [96, 98]}, "centre's_charge_e": {"intrinsic": 1.64, "Bader": 2.09}, "dipole_moment_D": 5.47, "highest_filled_level_eV": -9.63, "orbital_gap_eV": 7.67, "zero_point_energy_kJ_per_mol": 229.0, "entropy_at_298_K_J_per_mol_K": 437, "strongest_harmonic_infrared_bands_[cm⁻¹,km/mol]": [[155, 57], [599, 96], [608, 98], [935, 84], [1109, 81]], "atoms_Å": "In 0.000 0.000 0.000; F -1.407 -0.823 -1.053; F 1.826 -0.307 -0.590; F -0.302 1.554 1.123; C -0.100 -2.869 1.312; O -0.057 -1.483 1.648; C 0.676 -1.202 2.839; H -0.711 -2.961 0.416; H 0.908 -3.244 1.124; H -0.560 -3.422 2.133; H 0.608 -0.130 3.010; H 0.223 -1.740 3.673; H 1.720 -1.502 2.720"}}, {"species": "InF3", "name": "indium trifluoride", "formula": "F3In", "spin": "singlet", "starts_relaxed": {"by the learned potential": 16, "by DFT, until clearly higher": 3}, "in_PBE0-D3(BJ)": {"bonds_to_the_centre": [{"ligand": "F", "count": 3, "distances_Å": {"In–F": 1.919}, "bond_order": 0.68, "relaxed_force_constant_N_per_m": 374, "ligand's_intrinsic_charge_e": -0.58}], "angles_degrees": {"F–In–F": [120]}, "centre's_charge_e": {"intrinsic": 1.74, "Bader": 2.08}, "dipole_moment_D": 0.02, "highest_filled_level_eV": -11.18, "orbital_gap_eV": 7.74, "zero_point_energy_kJ_per_mol": 13.5, "entropy_at_298_K_J_per_mol_K": 309, "strongest_harmonic_infrared_bands_[cm⁻¹,km/mol]": [[123, 62], [143, 54], [636, 203]], "atoms_Å": "In 0.000 0.000 0.000; F 0.510 -1.172 -1.431; F -0.026 1.899 -0.272; F -0.483 -0.725 1.710"}}, {"species": "Me2O", "name": "dimethyl ether", "formula": "C2H6O", "smiles": "COC", "spin": "singlet"}], "run_times": ["search over shapes, conformers and spins, with the learned potential OrbMol-v2, 3 runs (4 to 13 atoms): 13 to 53 s each on 4 vCPUs (AMD EPYC).", "PBE0-D3(BJ) relaxations and vibrations, in the DFT code (13 atoms): 208 s on 8 vCPUs (AMD EPYC).", "single points in four functionals, with PBE0's charges and bond orders, in the DFT code (13 atoms): 93 s on 8 vCPUs (AMD EPYC).", "PBE0-D3(BJ) relaxations and vibrations, in the DFT code, 2 runs (4 to 9 atoms): 11 to 76 s each on 4 vCPUs (AMD EPYC).", "single points in four functionals, with PBE0's charges and bond orders, in the DFT code, 2 runs (4 to 9 atoms): 22 to 35 s each on 4 vCPUs (AMD EPYC).", "PBE0 single points without and with spin–orbit coupling, in the DFT code, 3 runs (4 to 13 atoms): 4 to 16 s each on 4 vCPUs (AMD EPYC).", "CCSD(T) in a triple-zeta basis, and MP2 in a quadruple-zeta one, in the DFT code (13 atoms): 146 s on 16 vCPUs (AMD EPYC).", "CCSD(T) in a triple-zeta basis, and MP2 in a quadruple-zeta one, in the DFT code, 2 runs (4 to 9 atoms): 9 to 13 s each on 8 vCPUs (AMD EPYC).", "PBE0-D3(BJ) single points of the two unrelaxed fragments, in the DFT code (4 atoms): 7 s on 4 vCPUs (AMD EPYC)."]}